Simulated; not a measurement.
{"formula": "ZrIrPdCu", "space_group": "Pmmm", "property": "Bader charges", "method": {"name": "r²SCAN, with Bader's analysis of the density", "program": "our DFT code", "known_error": "In our tests on over 100 crystals, our DFT code's and VASP's mean charges of an element differed by 0.01 e in the median, and by about 0.3 e at most, in perchlorates, where our DFT code's match a calculation with all the electrons."}, "notes": ["A Bader charge is not an oxidation state: in a salt it's usually smaller, and in an alloy it also counts how the atoms share the space.", "Our own script averages the atoms' charges, and gives any maximum of the density on a bond between two like atoms of a non-metal or metalloid to those atoms.", "Electrons between the atoms, as in an electride, count as an atom's unless the density has a maximum there.", "The values leave out spin–orbit coupling."], "structure": {"cell": {"a": 3.701, "b": 3.949, "c": 4.164}, "sites": [["Zr", "1a", 0, 0, 0], ["Ir", "1f", 0.5, 0.5, 0], ["Pd", "1d", 0.5, 0, 0.5], ["Cu", "1g", 0, 0.5, 0.5]], "relaxed_in": "r²SCAN", "starting_structure": "a calculated one from the Alexandria database"}, "values": {"mean_charges_e": {"Zr": 1.77, "Ir": -1.12, "Pd": -0.63, "Cu": -0.02}, "mean_basin_volumes_Å3": {"Zr": 11.9, "Ir": 19.9, "Pd": 16.9, "Cu": 12.2}}, "ground_state": {"method": "r²SCAN", "program": "our DFT code", "energy_above_hull_meV_per_atom": 43, "magnetic_order": "none"}, "run_times": {"this_property": ["Our DFT code, r²SCAN single point with Bader charges (4 atoms, 3,432 k-points): 35 s on 4 vCPUs (AMD EPYC)."]}}